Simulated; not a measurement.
{"formula": "FeP4", "space_group": "P2_1/c", "property": "electric field gradients and quadrupole couplings", "method": {"name": "r²SCAN", "program": "dft", "known_error": "In our tests on 74 crystals, 83 quadrupole couplings of various elements lay typically 10% from the measured ones, and within 25% four times in five, though small ones can be far off."}, "notes": ["The gradients are for atoms at rest. Vzz is the tensor's principal value of largest size. A site's number counts its element's sites in the structure's order.", "The remaining notes are on the crystal's structure and ground state.", "A crystal with this formula and space group has been made, but this one began from another, predicted structure, and needn't have the same arrangement of atoms.", "r²SCAN puts the magnetic metals Cr, Fe and Co too low in energy beside many of their compounds, so one that has been made can seem unstable, most of all where that element is among its competing phases."], "caution": "Some of these results are doubtful; see the notes after them.", "values": {"sites": {"Fe": {"Vzz_1e21_V_per_m2": -7.85, "asymmetry": 0.95, "Vzz_axis": "at 38° to its shortest bond (to P)"}, "P1": {"Vzz_1e21_V_per_m2": -7.97, "asymmetry": 0.64}, "P2": {"Vzz_1e21_V_per_m2": -5.21, "asymmetry": 0.7}}}, "structure": {"cell": {"a": 4.607, "b": 4.595, "c": 6.842, "beta": 99.53}, "sites": [["Fe", "2a", 0, 0, 0], ["P", "4e", 0.204, 0.1922, 0.7482], ["P", "4e", 0.3752, 0.6571, 0.0867]], "relaxed_in": "r²SCAN", "starting_structure": "a calculated one from the Alexandria database"}, "ground_state": {"method": "r²SCAN", "program": "dft", "energy_above_hull_meV_per_atom": 66, "magnetic_order": "none"}, "notes_on_the_results": {"notes": ["By Löwdin's projections, Fe's d orbitals hold 7.08 electrons, and dxy + dx²−y² − (dxz + dyz)/2 − dz² is −0.24, with z along the axis of Vzz. These counts move charge from anions to cations, so they compare only between sites with like neighbours, and to about 0.03 electron. A positive imbalance makes Vzz more positive, but uneven p orbitals, which aren't counted, often outweigh it.", "Where the asymmetry is near 1, Vzz's sign and axis say little.", "The remaining notes are on the crystal's structure and ground state.", "The crystal lies 66 meV per atom above another structure of this formula, a measured one (COD 1539808) in space group C2/c.", "At its size, the gap in r²SCAN is typically 20 to 40% too narrow, by our tests, and can be under half the real one."]}, "run_times": {"this_property": ["r²SCAN single point with electric field gradients (10 atoms, 280 k-points): 16 s on 4 vCPUs (Intel Xeon).", "r²SCAN single point (10 atoms, 280 k-points): 22 s on 4 vCPUs (Intel Xeon).", "Together these used 2.5 vCPU-minutes."]}}